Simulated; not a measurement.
{"fragment": "Ru(C6H6)(chd)", "formula": "RuC12H14", "covered_by": "Ru*, 36 in the cell, or 22.3 a nm²", "abbreviations": {"chd": "1,3-cyclohexadiene, C6H8", "C6H6": "benzene, C6H6"}, "face": "RuAl(100)", "about": "Part of a network of reactions for the thermal atomic layer deposition of RuAl on itself. The slab was cut from the crystal at rev-vdW-DF2's lattice (a = 2.993 Å), and is 8.8 Å thick, with its lowest 57% of atoms held and Al outermost. In rev-vdW-DF2 it had the lowest surface energy of 8 endings of 5 low-index faces that aren't polar, each in its smallest cell, at chemical potentials midway between those of the film's equilibria with its two neighbouring solids. In rev-vdW-DF2's tests of this slab with Cl, CO and an adatom, a finer k-mesh than the energies' moved an energy of adsorption by up to 0.02 eV (0.9%), a wider cell (where the site was the same) by 0.02 eV (0.9%), and more held layers by 0.02 eV (1.2%), where the percentages are of those energies' mean size.", "method": "Plane-wave PAW DFT in our DFT code. rev-vdW-DF2 made the structures and vibrations, from starts that learned potentials proposed, and r²SCAN+rVV10, optB88-vdW and RPBE are single points on those structures. optB88-vdW is close kin to rev-vdW-DF2, so their agreement shows little. RPBE has no dispersion, so it binds large fragments too weakly, to the slab and to each other. A star marks what is adsorbed. Energies are electronic, with no zero-point energy unless they say so. PET-MAD ran with D3 dispersion. The slab is Al72Ru54, with its lowest 72 atoms held, in a cell of 1.61 nm² by 30 Å, with a dipole correction. Its k-mesh is 2×2 shifted for structures and 3×3 for energies, which are extrapolated from a Gaussian smearing of 0.2 eV. Each energy had a search for lower electronic states. rev-vdW-DF2's also tested for a magnet, and the other methods have spin only where it found one. In a bond or a structure the slab's atoms are marked (s) and the layer's (l), and z is from the slab's highest atom under the layer alone. Atoms count as bonded within 1.22 times the sum of their covalent radii plus 0.1 Å, and hollows of different stacking aren't told apart. Wavenumbers are with the slab held still, so by the reduced mass the stretch of a bond to one of its atoms is too low, by up to about half where that atom is much the lighter. The layer is held still too, so the stretch of a heavy atom's bond to one of its light atoms can be several times too low. The layer serves as the surface. Its atoms stay near their places in the lowest arrangement found in which all touch the slab, and none of the slab's moves by over about 1.8 Å. Each energy is taken against that layer alone. Whatever the equation names is added to the whole layer. Whether such a layer would form, or last at a process's temperature, isn't tested here.", "the_layer_alone_in_rev-vdW-DF2": {"copies_by_their_bonds": {"Ru to 4 Al and 1 Ru": 18, "Ru to 1 Al": 10, "no bond to the slab": 8}, "contacts_of_bonding_length_between_copies": {"Ru–Ru": 124}}, "known_errors": ["Against 9 binding energies of H, O and small molecules on Ru, Rh and Ir, derived from measurements, the mean absolute error was 0.33 eV (29% of the mean size) in rev-vdW-DF2, 0.49 (43%) in r²SCAN+rVV10, 0.33 (29%) in optB88-vdW and 0.29 (25%) in RPBE. In rev-vdW-DF2, all of them were too strong. RPBE's error is mostly that of NH₃ and two alkanes, which it binds too weakly or not at all. In rev-vdW-DF2, 7 differences between them of over 0.2 eV (0.61 on average) were 25% off, and 100% had the right sign. So rev-vdW-DF2 missed our pass mark (0.2 eV and 25%, with differences under 50% off and 85% right in sign). Trends between faces are barely tested. No measured case had a halogen, a precursor or a large ligand, or was on Mo or a compound.", "In all 26 whole reactions that were checked against tabulated enthalpies (of metal halides, carbonyls and RuO₄), all four methods put the way from the gaseous precursor to the film too far uphill, by a mean 1.6 to 1.9 eV a molecule (47% to 57% of the mean size). Their spread doesn't show this error, and how it's shared among the steps is unknown.", "That check is of clean faces. Among spectators only two values were checked, water's binding among O on Ru and CO's barrier to burning among O on Rh (with 0.44 of a layer, against the measured 0.5), and the mean absolute error was 0.18 eV (20% of the mean size) in rev-vdW-DF2, 0.33 (37%) in r²SCAN+rVV10, 0.18 (21%) in optB88-vdW and 0.27 (30%) in RPBE. These are too few for a pass.", "A lower arrangement may exist. A fragment that is no step's reactant has seldom had such a start.", "Of 161 random states and tops on covered faces, a search twice as long from another seed found one lower by over 0.1 eV for 29 (18%), by 1.12 eV at most, and only a higher one for 25. It found one for 1 of the 2 that had none.", "In 14 random cases with no spin in the narrower cells, VASP's r²SCAN+rVV10 gave the saddles' heights over their two ends within 0.008 eV of this program's on average (1.0% of their mean size), and 0.04 eV at worst."], "search": "The learned potential PET-MAD relaxed 112 starts, and then 96 changes to the lowest. The starts brought the free molecule down onto the layer, so a lower form may lie behind a barrier. Another learned potential relaxed the lowest again, with more starts. DFT relaxed 5 of the proposed structures. The given state is from one that was taken from the path of a step.", "reaction": "Ru(C6H6)(chd)(g) → Ru(C6H6)(chd)*", "its_energy_eV": {"covered": {"rev-vdW-DF2": -6.86, "r²SCAN+rVV10": -6.94, "optB88-vdW": -6.64, "RPBE": -3.87, "range": "3.07 eV, 51% of their mean size (0.30 eV without RPBE)", "signs": "agree"}, "clean": {"rev-vdW-DF2": -0.63, "r²SCAN+rVV10": -0.68, "optB88-vdW": -0.75, "RPBE": 0.21}}, "rise_from_the_clean_face_eV": {"rev-vdW-DF2": -6.22, "r²SCAN+rVV10": -6.26, "optB88-vdW": -5.89, "RPBE": -4.08, "range": "2.18 eV, 39% of their mean size (0.37 eV without RPBE)", "signs": "agree"}, "in_rev-vdW-DF2": {"bonded": "Ru to 5 Ru; C to 1 Ru (×9); H to 1 Ru; C to 2 Ru", "bonded_on_the_clean_face": "no bond to the slab", "bonds_to_the_slab_Å": {"Ru1–Ru(l)": [2.33, 2.33, 2.88, 2.94, 3.01], "C2–Ru(l)": [2.18], "C4–Ru(l)": [2.38], "C11–Ru(l)": [2.47], "H12–Ru(l)": [1.99], "C14–Ru(l)": [2.15], "C16–Ru(l)": [2.14], "C18–Ru(l)": [2.17], "C20–Ru(l)": [2.44], "C22–Ru(l)": [2.14], "C24–Ru(l)": [2.17], "C26–Ru(l)": [2.46, 2.52]}, "own_bonds_Å": {"C2–C4": 1.43, "Ru1–C6": 2.13, "C4–C6": 1.48, "C6–C8": 1.54, "C8–C11": 1.53, "C11–H12": 1.19, "C2–C14": 1.47, "C11–C14": 1.5, "C16–C18": 1.47, "Ru1–C20": 2.4, "C18–C20": 1.45, "C20–C22": 1.47, "C22–C24": 1.47, "C16–C26": 1.44, "C24–C26": 1.44}, "bader_charge_e": -0.77, "bader_charges_e": {"Ru1": 0.18, "C2": -0.13, "C4": -0.11, "C6": -0.14, "C8": 0.05, "C11": -0.02, "C14": -0.14, "C16": -0.12, "C18": -0.11, "C20": -0.17, "C22": -0.11, "C24": -0.12, "C26": -0.12}, "work_function_eV": {"the_layer_alone": 5.03, "with_it": 3.96}, "moment_of_the_cell_μB": {"the_layer_alone": 4.89, "with_it": 3.04}, "wavenumbers_cm-1": "77 96 101 104 114 139 146 161 188 210 272 282 298 315 375 402 427 474 503 507 522 538 550 554 607 672 715 752 756 758 805 807 813 824 826 856 861 886 888 895 903 940 963 995 1032 1042 1053 1079 1088 1114 1115 1153 1172 1208 1251 1274 1280 1299 1315 1325 1341 1345 1366 1382 1398 1412 1425 2025 2596 2867 2879 2947 2959 2976 2980 3013 3020 3028 3031 3048 3082", "structure_Å": "Ru1 0.00 0.00 4.34; C2 -2.61 -3.19 5.23; H3 -2.81 -4.23 5.54; C4 -1.28 -2.69 5.29; H5 -0.47 -3.42 5.43; C6 -0.98 -1.30 5.72; H7 -0.15 -1.36 6.45; C8 -2.20 -0.62 6.36; H9 -2.03 0.46 6.50; H10 -2.37 -1.06 7.36; C11 -3.50 -0.83 5.57; H12 -3.41 -0.12 4.62; H13 -4.37 -0.39 6.08; C14 -3.74 -2.26 5.19; H15 -4.71 -2.69 5.51; C16 3.77 2.63 5.22; H17 4.77 2.51 5.67; C18 2.88 1.47 5.25; H19 3.27 0.56 5.71; C20 1.44 1.67 5.28; H21 0.88 0.94 5.94; C22 0.87 3.01 5.20; H23 -0.10 3.15 5.69; C24 1.78 4.18 5.22; H25 1.40 5.09 5.69; C26 3.20 3.96 5.22; H27 3.84 4.79 5.52; Ru(l) 0.32 0.66 1.50; Ru(l) 0.38 2.73 3.14; Ru(l) -1.81 0.67 3.03; Ru(l) 2.46 0.94 3.18; Ru(l) 0.51 -1.66 2.78; Ru(l) -2.02 -3.45 3.15; Ru(l) -3.81 -1.45 3.20; Ru(l) 4.23 2.95 3.15; Ru(l) 2.13 4.76 3.16"}, "notes": ["Ru(C6H6)(chd)* is bound differently on the clean face (no bond to the slab), so the two faces' values are of unlike states."], "doubts": ["Some of these results are doubtful; see the notes after them."], "notes_on_the_results": {"doubts": ["Ru(C6H6)(chd)* moves distant atoms of the slab or the layer by up to 0.56 Å, so its energy may include a change of the face itself.", "Ru(C6H6)(chd)* has a moment in r²SCAN+rVV10 that differs from rev-vdW-DF2's by over 2 μB, so that energy may include the slab's own magnetism.", "Ru(C6H6)(chd)* has a ring that lies on the surface, and holds its Ru by only one carbon, so it's well on the way to splitting.", "On PET-MAD 16 of 112 starts of Ru(C6H6)(chd)* broke up, so it may split as it lands. Its state is only the lowest that stayed whole.", "The layer alone has a moment in r²SCAN+rVV10 and RPBE that differs from rev-vdW-DF2's by over 2 μB, so that energy may include the slab's own magnetism."]}, "run_times": ["a search for a fragment's layers with the learned potential PET-MAD (164 atoms): 3,886 s on 16 vCPUs (AMD EPYC).", "anneals by molecular dynamics, and relaxations with a learned potential, and not DFT (162 atoms): 92 s on one shared H100.", "relaxations with a learned potential, and not DFT, 2 runs (162 to 189 atoms): 1 to 43 s each on one shared H100.", "rev-vdW-DF2 relaxation of a slab in our DFT code, 9 runs (162 to 189 atoms): 983 to 3,835 s each on 16 vCPUs (AMD EPYC, Intel Xeon).", "rev-vdW-DF2 single point on a slab in our DFT code, with a search for lower electronic states, 4 runs (162 to 189 atoms): 1,026 to 6,547 s each on 32 vCPUs (AMD EPYC, Intel Xeon).", "a search for a fragment's poses with the learned potential PET-MAD (189 atoms): 1,897 s on 16 vCPUs (AMD EPYC).", "r²SCAN+rVV10 single point on a slab in our DFT code, with a search for lower electronic states, 2 runs (162 to 189 atoms): 793 to 1,715 s each on 32 vCPUs (AMD EPYC, Intel Xeon).", "optB88-vdW single point on a slab in our DFT code, with a search for lower electronic states, 2 runs (162 to 189 atoms): 350 to 394 s each on 32 vCPUs (AMD EPYC).", "RPBE single point on a slab in our DFT code, with a search for lower electronic states, 2 runs (162 to 189 atoms): 267 to 288 s each on 32 vCPUs (AMD EPYC).", "rev-vdW-DF2 single point on a slab in our DFT code, with a search for lower electronic states (162 atoms): 804 s on 16 vCPUs (Intel Xeon).", "rev-vdW-DF2 force constants of an adsorbate by finite differences in our DFT code, 5 runs (189 atoms): 3,291 to 5,108 s each on 16 vCPUs (Intel Xeon)."]}